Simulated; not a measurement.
{"formula": "Ba3Sr2Ca4Mg3Si6O24", "space_group": "P3", "property": "band gap under pressure", "method": {"name": "r²SCAN, from cells of slightly less and more volume with the shape and atoms relaxed, at 0 K", "program": "dft", "known_error": "In our tests of r²SCAN on nine mostly stiff crystals without moments, the gap's dE/d ln V was on average 1.0 eV from the measured one and its dE/dP 7 meV per GPa, though a soft crystal's error per GPa can be many times that."}, "notes": ["The remaining notes are on the crystal's structure and ground state.", "The gap in r²SCAN is typically 20 to 30% too narrow, by our tests."], "structure": {"cell": {"a": 5.449, "c": 20.647}, "sites": [["Ba", "1a", 0, 0, 0], ["Ba", "1a", 0, 0, 0.3302], ["Ba", "1a", 0, 0, 0.6644], ["Sr", "1b", "1/3", "2/3", 0.5495], ["Sr", "1b", "1/3", "2/3", 0.8856], ["Ca", "1b", "1/3", "2/3", 0.2184], ["Ca", "1c", "2/3", "1/3", 0.1121], ["Ca", "1c", "2/3", "1/3", 0.4425], ["Ca", "1c", "2/3", "1/3", 0.7766], ["Mg", "1a", 0, 0, 0.1661], ["Mg", "1a", 0, 0, 0.4961], ["Mg", "1a", 0, 0, 0.8317], ["Si", "1b", "1/3", "2/3", 0.0773], ["Si", "1b", "1/3", "2/3", 0.4047], ["Si", "1b", "1/3", "2/3", 0.741], ["Si", "1c", "2/3", "1/3", 0.2556], ["Si", "1c", "2/3", "1/3", 0.5881], ["Si", "1c", "2/3", "1/3", 0.9234], ["O", "1b", "1/3", "2/3", 0], ["O", "1b", "1/3", "2/3", 0.3272], ["O", "1b", "1/3", "2/3", 0.6637], ["O", "1c", "2/3", "1/3", 0.0013], ["O", "1c", "2/3", "1/3", 0.3335], ["O", "1c", "2/3", "1/3", 0.666], ["O", "3d", 0.1147, 0.3549, 0.1088], ["O", "3d", 0.1204, 0.3531, 0.7726], ["O", "3d", 0.123, 0.3534, 0.4369], ["O", "3d", 0.3502, 0.1978, 0.5558], ["O", "3d", 0.3499, 0.1989, 0.8913], ["O", "3d", 0.3551, 0.2391, 0.2238]], "relaxed_in": "r²SCAN", "starting_structure": "a calculated one from the Materials Project"}, "values": {"gap_slope_with_pressure_meV_per_GPa": 64.2, "gap_slope_with_log_volume_eV": -7.2, "least_direct_gap_slope_with_log_volume_eV": null, "hydrostatic_bulk_modulus_GPa": 112}, "ground_state": {"method": "r²SCAN", "program": "dft", "energy_above_hull_meV_per_atom": 5, "band_gap_eV": 5.89, "magnetic_order": "none"}, "notes_on_the_results": {"notes": ["With 2% less and more volume (steps of 0.02 in ln V), and the shape and atoms relaxed, the pressure changes by +2.34 and −2.14 GPa, which is a bulk modulus of 112 GPa. Each 1% of volume changes a by 0.35% and c by 0.31%.", "The r²SCAN gap changes by +142 meV when squeezed and by −146 meV when stretched, so dE/d ln V is −7.20 eV and dE/dP is 64.2 meV per GPa.", "The least direct gap is given no slope, since the cell folds the bands of a smaller one."]}, "run_times": {"this_property": ["r²SCAN relaxation in a fixed cell, 5 runs (42 atoms, 98 k-points): from 40 s (4 steps) to 65 s (6 steps) on 16 vCPUs (AMD EPYC), summing to 4.1 min.", "r²SCAN single point with band energies, 3 runs (42 atoms, 36 k-points): from 19 s (bands at 18 k-points) to 26 s (bands at 16 k-points) on 16 vCPUs (AMD EPYC), summing to 68 s.", "Together these used 84 vCPU-minutes."]}}